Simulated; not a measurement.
{"stack_from_the_bottom_up": "Mo(110) | CoSi(001)", "subject": "The electrical resistance and the adhesion of a clean, sharp join of two conductors, as at the floor of a via in a chip's wiring.", "series": ["Sharp joins with Mo(110) (what changes is the other conductor, and with it the match of the lattices)", "Sharp joins with CoSi(001) (what changes is the other conductor, and with it the match of the lattices)"], "method": {"structure": "Plane-wave PAW r²SCAN in our DFT code, at 0 K, with a smooth cutoff centred on 510 eV and no spin–orbit coupling. The slab has 100 atoms and 57 Å², with vacuum beyond it and a dipole correction. Its crystals share one plane lattice, at which each bulk was relaxed along the normal. Each lead's outer planes keep that bulk's spacing, and the upper ones move as one block. The rest was relaxed with 16 k-points in the plane and 0.2 eV of Gaussian smearing, with spin. The candidate forms were ranked without spin, and only the lowest few were tried with it.", "search": "The learned potentials PET-MAD-XS and PET-MAD proposed forms, in 360 relaxations and short anneals. Those varied each crystal's translation and twin, and the number of each lead's atoms at its face (by whole formula units), which come from or go to its bulk. 2 of 2 independent searches ended within 0.01 J/m² of PET-MAD's lowest. r²SCAN relaxed 4 forms, and the lowest that kept both leads' crystals whole is given. The faces, their terminations and orientation, and the repeat were chosen, and not searched. The interfaces were kept sharp, so mixing and reaction weren't tried.", "resistance": "Landauer transmission at zero bias between two semi-infinite perfect crystals, from plane-wave PAW DFT in our DFT code, in r²SCAN, PBEsol and LDA, all on one structure. The junction's potential comes from a slab of 206 atoms, with about 15 Å or more of each crystal, k-points that span 57 Å or more, Fermi–Dirac occupations at 300 K and no search for lower electronic states. Each crystal's potential comes from a bulk run of its own. The plane waves fade out smoothly around 510 eV in r²SCAN, 390 eV in PBEsol and 510 eV in LDA. The conductance per area, G, is averaged over the electrons' energies at 300 K, with the atoms at rest, and is summed over 82 inequivalent k-points in r²SCAN, on a fixed mesh of 16×10. With G₁ and G₂ the perfect crystals' ballistic conductances, the specific resistance is 1/G − (1/G₁ + 1/G₂)/2, a formula that takes the arriving electrons' directions to be randomised. G is both spins' sum, as if they mixed freely in the crystals. 1 fΩ m² is 10⁻¹⁵ Ω m².", "adhesion": "The work of adhesion parts two materials. A bare lead is left with a perfect, pure face, for which any atoms come from or go to its bulk. Each half keeps the stack's plane lattice, and was shaken and relaxed by r²SCAN, with no search for reconstructions. The energies are single points with 32 k-points and 0.15 eV of smearing, extrapolated to none, each with a search for lower electronic states, which tries other magnetic orders in r²SCAN only. PBEsol and RPBE use r²SCAN's structures, scaled evenly to their own mean volume of the two leads."}, "checks_and_errors": {"resistance": "This method missed its lab check. On sharp joins of 27 pairs of elemental metals, the main method differed from the resistances measured in cold, mostly sputtered multilayers by a factor of 1.8 on average, with 16 too high, and several off by over threefold. A magnet counted by a quarter of the sum of its two spins' resistances. Without the 4 pairs that mix most in those samples the mean factor was 1.6. Where two pairs' measurements differ by over 75%, it ordered them rightly 83% of the time. Through a layer of h-BN it was many orders of magnitude under the one measurement, whose transferred sheet may not have been in clean contact. We found no usable measurement for a conducting liner, a residue or a compound's join. As a second code, SIESTA with TBtrans repeated 88 of our smaller junctions in PBEsol, on the same structures and by the same formula. Of those, 53 had a liner or residue, and 81 were drawn at random. It gave no result on 2 more. It hadn't finished 2 more. Our DFT code's whole resistance differed from SIESTA's by a median 1.9%, and by at most 17%.", "adhesion": "Works of adhesion missed our lab check, on 12 similar pairs, nearly all with Cu. Clean cells at 0 K differed from the measurements, most of which were made hot, by 99% of their size on average (10 too high).", "our_tests_of_these_stacks": "In 12 stacks, longer leads with refined k-points moved the resistance by under 4%, but by 9% through graphene. In eight, denser k-points moved the work by under 1%. Relaxing 4 Å more of each lead moved the work by up to 3%, and the resistance by up to 4% in six joins and by 5, 9 and 21% through three crystalline films. In 12 joins drawn at random, a search of twice the effort from another seed found a form over 0.01 J/m² lower once, by 0.02 J/m². Another orientation can change both values far more. ", "limits": "A real join is often rough, mixed or contaminated. A small repeat has no widely spaced misfit dislocations, and fixes the crystals' orientation and strain."}, "layers_in_r²SCAN": {"lower Mo": {"crystal": "bcc", "surface_cells": 8, "principal_strains_in_the_plane_percent": [2.2, -0.8], "strain_along_the_normal_percent": -0.7}, "upper CoSi": {"crystal": "B20", "surface_cells": 3, "principal_strains_in_the_plane_percent": [0.8, -2.1], "strain_along_the_normal_percent": 0.5, "least_angle_between_its_closest_rows_and_those_of_the_crystal_below_deg": 10}, "atoms_added_to_the_lower_and_the_upper_lead's_perfect_face": [0, 0]}, "resistance": {"by_method": {"r²SCAN": {"specific_resistance_fOhm_m2": 23.6, "conductance_per_fOhm_m2": 0.03156, "perfect_crystal's_ballistic_conductance_per_fOhm_m2": {"lower Mo": 1.16, "upper CoSi": 0.0651}, "percent_of_channels_reflected": {"lower Mo": 97.3, "upper CoSi": 51.5}, "percent_that_must_reflect_for_want_of_a_channel_at_the_same_wavevector_of_this_cell": {"lower Mo": 95.0, "upper CoSi": 6.0}, "specific_resistance_by_spin_fOhm_m2": {"up": 50.8, "down": 43.4}, "change_in_the_resistance_on_every_other_k_point_percent": 2.0}, "PBEsol": {"specific_resistance_fOhm_m2": 20.2, "conductance_per_fOhm_m2": 0.03647, "perfect_crystal's_ballistic_conductance_per_fOhm_m2": {"lower Mo": 1.2, "upper CoSi": 0.0733}, "percent_of_channels_reflected": {"lower Mo": 97.0, "upper CoSi": 50.2}, "percent_that_must_reflect_for_want_of_a_channel_at_the_same_wavevector_of_this_cell": {"lower Mo": 94.0, "upper CoSi": 4.0}, "specific_resistance_by_spin_fOhm_m2": {"up": 40.7, "down": 40.7}, "change_in_the_resistance_on_every_other_k_point_percent": 1.6}, "LDA": {"specific_resistance_fOhm_m2": 19.3, "conductance_per_fOhm_m2": 0.03802, "perfect_crystal's_ballistic_conductance_per_fOhm_m2": {"lower Mo": 1.21, "upper CoSi": 0.076}, "percent_of_channels_reflected": {"lower Mo": 96.9, "upper CoSi": 50.0}, "percent_that_must_reflect_for_want_of_a_channel_at_the_same_wavevector_of_this_cell": {"lower Mo": 94.0, "upper CoSi": 2.0}, "specific_resistance_by_spin_fOhm_m2": {"up": 39.4, "down": 39.4}, "change_in_the_resistance_on_every_other_k_point_percent": 4.0}}, "range_across_methods_as_percent_of_their_mean": 20.3, "what_it_adds_to_a_via_of_10_by_10_nm_in_r²SCAN_ohm": 236, "specific_resistance_if_the_join_scattered_every_electron_at_random_from_r²SCAN's_leads_fOhm_m2": 8.11, "spin": "r²SCAN's resistance is with spin, and with moments of up to 0.9 μB at or near the join. Without spin the same structure has 23.4 fΩ m² (within 1%). PBEsol and LDA lost those moments, which may be an artefact of r²SCAN, so the value without spin is the one to compare across methods.", "r²SCAN_without_spin": {"specific_resistance_fOhm_m2": 23.4, "conductance_per_fOhm_m2": 0.03176, "perfect_crystal's_ballistic_conductance_per_fOhm_m2": {"lower Mo": 1.16, "upper CoSi": 0.0651}, "percent_of_channels_reflected": {"lower Mo": 97.3, "upper CoSi": 51.2}, "percent_that_must_reflect_for_want_of_a_channel_at_the_same_wavevector_of_this_cell": {"lower Mo": 95.0, "upper CoSi": 6.0}, "change_in_the_resistance_on_every_other_k_point_percent": 1.3, "doubts": ["Some of these results are doubtful; see the notes after them."], "notes_on_the_results": {"doubts": ["In r²SCAN: a crystal has few channels. "]}}}, "adhesion": {"lower Mo | upper CoSi": {"work_of_adhesion_J_m2": {"r²SCAN": 3.72, "PBEsol": 4.09, "RPBE": 3.22}, "work_functions_of_the_parted_faces_in_r²SCAN_eV": {"lower half": 4.47, "upper half": 4.6}}}, "other_low_forms": [{"r²SCAN_energy_over_the_given_form_J_m2": 0.019, "r²SCAN_specific_resistance_fOhm_m2": 24.2, "doubts": ["Some of these results are doubtful; see the notes after them."], "notes_on_the_results": {"doubts": ["In r²SCAN: a crystal has few channels. "]}}], "with_copper_for_comparison": {"Cu(111) | Mo(110)": {"specific_resistance_fOhm_m2": {"r²SCAN": 1.46, "PBEsol": 1.39, "LAK": 1.53}, "work_of_adhesion_J_m2": {"r²SCAN": 3.58, "PBEsol": 3.82, "RPBE": 2.85}}, "Cu(111) | CoSi(001)": {"specific_resistance_fOhm_m2": {"r²SCAN": 40.1, "PBEsol": 22.2, "LDA": 21.5}, "work_of_adhesion_J_m2": {"r²SCAN": 2.66, "PBEsol": 3.01, "RPBE": 2.08}, "notes": ["r²SCAN's resistance is with spin, and with moments of up to 0.5 μB at or near the join. Without spin the same structure has 25.4 fΩ m² (37% less). PBEsol and LDA lost those moments, which may be an artefact of r²SCAN, so the value without spin is the one to compare across methods."]}}, "bonds_and_charges_in_r²SCAN": {"lower Mo | upper CoSi": {"spacing_of_the_two_first_layers_A": 2.06, "their_ranges_of_heights_A": [0.31, 0.21], "pairs_of_the_two_materials": {"Mo-Si": {"shortest_A": 2.41, "within_3.07_A": {"per_nm2": 26.4, "mean_A": 2.77}}, "Mo-Co": {"shortest_A": 2.37, "within_3.3_A": {"per_nm2": 24.6, "mean_A": 2.84}}}, "atoms_at_the_interface": {"lower Mo": {"Mo": {"atoms": 8, "mean_bader_charge_e": 0.17, "mean_hirshfeld_moment_muB": 0.0}}, "upper CoSi": {"Co": {"atoms": 3, "mean_bader_charge_e": -0.77, "mean_hirshfeld_moment_muB": 0.07}, "Si": {"atoms": 3, "mean_bader_charge_e": 0.29, "mean_hirshfeld_moment_muB": 0.0}}}}, "the leads' deeper relaxed planes": {"lower Mo": {"Mo": {"atoms": 16, "mean_bader_charge_e": 0.01, "mean_hirshfeld_moment_muB": 0.0}}, "upper CoSi": {"Co": {"atoms": 12, "mean_bader_charge_e": -0.52, "mean_hirshfeld_moment_muB": 0.0}, "Si": {"atoms": 12, "mean_bader_charge_e": 0.53, "mean_hirshfeld_moment_muB": 0.0}}}, "net_bader_charge_e_per_nm2": {"lower Mo": 2.5, "upper CoSi": -2.5}}, "notes": ["In r²SCAN, PBEsol and LDA: a crystal has few channels. ", "In PBEsol and LDA: some or all of the moments that the run started with faded.", "The largest moment between the leads is 0.9 μB in r²SCAN, 0.0 μB in PBEsol and 0.0 μB in LDA.", "r²SCAN found moments of up to 1.1 μB in the stack and 1.1 μB in the upper half, counting the slab's far faces.", "RPBE found moments of up to 0.6 μB in the stack and 0.5 μB in the upper half, counting the slab's far faces."], "structure": {"about": "The relaxed slab. Its first 16 atoms and its next 24 are perfect crystal, which the lower and the upper lead continue.", "cell_A": [[6.2496, 0.0, 0.0], [-3.1248, 9.1041, 0.0], [0.0, 0.0, 34.0]], "atoms_A": [["Mo", 0.0, 0.0, 8.711], ["Mo", 1.562, 2.276, 8.711], ["Mo", 3.125, 4.552, 8.711], ["Mo", -1.562, 6.828, 8.711], ["Mo", 3.125, 0.0, 8.711], ["Mo", 4.687, 2.276, 8.711], ["Mo", 0.0, 4.552, 8.711], ["Mo", 1.562, 6.828, 8.711], ["Mo", 1.562, 0.0, 6.5], ["Mo", 3.125, 2.276, 6.5], ["Mo", -1.562, 4.552, 6.5], ["Mo", 0.0, 6.828, 6.5], ["Mo", 4.687, 0.0, 6.5], ["Mo", 0.0, 2.276, 6.5], ["Mo", 1.562, 4.552, 6.5], ["Mo", 3.125, 6.828, 6.5], ["Co", 1.407, 2.892, 23.936], ["Co", -1.718, 5.926, 23.936], ["Co", 1.407, 8.961, 23.936], ["Si", 2.389, 0.739, 23.977], ["Si", -0.736, 3.773, 23.977], ["Si", 2.389, 6.808, 23.977], ["Si", 2.972, 4.345, 24.8], ["Si", -0.153, 7.38, 24.8], ["Si", -0.153, 1.311, 24.8], ["Co", 3.89, 2.255, 24.854], ["Co", 0.765, 5.289, 24.854], ["Co", -2.36, 8.324, 24.854], ["Co", 2.983, 0.111, 26.138], ["Co", -0.142, 3.145, 26.138], ["Co", 2.983, 6.18, 26.138], ["Si", 2.001, 2.264, 26.179], ["Si", -1.124, 5.298, 26.179], ["Si", 2.001, 8.333, 26.179], ["Si", 4.542, 1.692, 27.002], ["Si", 1.418, 4.726, 27.002], ["Si", -1.707, 7.761, 27.002], ["Co", 3.625, 3.782, 27.056], ["Co", 0.5, 6.817, 27.056], ["Co", 0.5, 0.748, 27.056], ["Mo", 1.523, -0.004, 15.329], ["Mo", 3.191, 2.269, 15.321], ["Mo", 4.61, 4.519, 15.332], ["Mo", -0.015, 6.868, 15.477], ["Mo", 4.664, 0.034, 15.189], ["Mo", 0.034, 2.177, 15.293], ["Mo", 1.525, 4.551, 15.498], ["Mo", 3.11, 6.904, 15.255], ["Mo", 3.111, 0.002, 13.12], ["Mo", 4.697, 2.288, 13.096], ["Mo", 0.003, 4.539, 13.205], ["Mo", 1.537, 6.815, 13.157], ["Mo", 0.011, -0.004, 13.056], ["Mo", 1.574, 2.288, 13.146], ["Mo", 3.11, 4.563, 13.164], ["Mo", -1.556, 6.815, 13.156], ["Mo", 4.684, -0.006, 10.915], ["Mo", -0.001, 2.293, 10.919], ["Mo", 1.56, 4.555, 10.943], ["Mo", 3.125, 6.816, 10.924], ["Mo", 1.556, -0.002, 10.92], ["Mo", 3.125, 2.278, 10.922], ["Mo", -1.563, 4.56, 10.934], ["Mo", 0.0, 6.817, 10.939], ["Co", 3.048, 0.032, 17.292], ["Co", -0.137, 3.24, 17.456], ["Co", 3.027, 5.986, 17.442], ["Si", 1.88, 2.23, 17.336], ["Si", -0.948, 5.316, 17.503], ["Si", 2.101, 8.141, 17.369], ["Si", 4.62, 1.59, 17.592], ["Si", 1.419, 4.688, 18.2], ["Si", -1.7, 7.67, 17.833], ["Co", 3.644, 3.654, 18.162], ["Co", 0.535, 6.808, 18.304], ["Co", 0.529, 0.654, 18.179], ["Co", 1.43, 2.862, 19.537], ["Co", -1.716, 5.941, 19.552], ["Co", 1.444, 9.0, 19.447], ["Si", 2.425, 0.726, 19.496], ["Si", -0.771, 3.756, 19.602], ["Si", 2.409, 6.801, 19.583], ["Si", 2.987, 4.342, 20.354], ["Si", -0.158, 7.398, 20.376], ["Si", -0.161, 1.314, 20.333], ["Co", 3.857, 2.249, 20.46], ["Co", 0.756, 5.285, 20.465], ["Co", -2.378, 8.336, 20.435], ["Co", 2.997, 0.106, 21.705], ["Co", -0.14, 3.129, 21.729], ["Co", 2.989, 6.178, 21.733], ["Si", 1.999, 2.252, 21.769], ["Si", -1.121, 5.297, 21.773], ["Si", 2.007, 8.342, 21.759], ["Si", 4.545, 1.69, 22.589], ["Si", 1.424, 4.724, 22.587], ["Si", -1.703, 7.766, 22.579], ["Co", 3.628, 3.789, 22.649], ["Co", 0.504, 6.825, 22.643], ["Co", 0.506, 0.749, 22.644]]}, "run_times": ["r²SCAN relaxation of a bulk crystal, in our DFT code, 2 runs (1 to 8 atoms): 5 to 12 s each on 8 vCPUs (AMD EPYC).", "r²SCAN relaxation of the bulk crystals on their common plane lattice, in our DFT code (8 atoms): 55 s on 16 vCPUs (AMD EPYC).", "search for the stack's forms with the learned potentials PET-MAD-XS and PET-MAD, 2 runs (100 atoms): 599 to 824 s each on 16 vCPUs (AMD EPYC).", "r²SCAN relaxation of the stack, in our DFT code, 6 runs (98 to 100 atoms): 25 to 51 s each on one H200.", "r²SCAN single point of a strained bulk crystal, in our DFT code (8 atoms): 162 s on 16 vCPUs (AMD EPYC).", "r²SCAN single point, in our DFT code, 7 runs (40 to 100 atoms): 34 to 358 s each on one H200.", "r²SCAN relaxation of one of the parted halves, in our DFT code, 2 runs (40 to 60 atoms): 12 to 14 s each on one H200.", "PBEsol relaxation of a bulk crystal, in our DFT code (1 atoms): 5 s on 8 vCPUs (AMD EPYC).", "PBEsol relaxation of a bulk crystal, in our DFT code (8 atoms): 13 s on 16 vCPUs (AMD EPYC).", "PBEsol single point, in our DFT code, 3 runs (40 to 100 atoms): 18 to 34 s each on one H200.", "RPBE relaxation of a bulk crystal, in our DFT code (1 atoms): 5 s on 8 vCPUs (AMD EPYC).", "RPBE relaxation of a bulk crystal, in our DFT code (8 atoms): 17 s on 16 vCPUs (AMD EPYC).", "RPBE single point, in our DFT code, 2 runs (40 to 100 atoms): 18 to 39 s each on one H200.", "r²SCAN relaxation of one of the parted halves, in our DFT code (60 atoms): 9 s on one H100.", "RPBE single point, in our DFT code (60 atoms): 19 s on one H100.", "r²SCAN transmission in our DFT code, 3 runs (206 atoms): 118 to 391 s each on one H100.", "PBEsol transmission in our DFT code (206 atoms): 252 s on one H100.", "LDA transmission in our DFT code (206 atoms): 370 s on one H100."]}